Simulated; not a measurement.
{"formula": "K2NaVF6", "space_group": "R-3m", "property": "relaxed structure and formation energy", "method": {"name": "r²SCAN+U (U = 1 eV on V)", "program": "dft", "known_error": "On oxides and halides with a U in our tests, it missed measured formation enthalpies by 0.03 eV per atom and volumes by 1% on average. Its competing phases and elements may have used any of our builds. Put on one zero, their energies agreed within 0.13 meV per atom in nine of ten, but about one magnetic run in fifty ended in another state."}, "notes": ["The hull is built from a list of measured and predicted phases of these elements, in the same method. Most of those were relaxed by a learned potential and then loosely by DFT, which in a few left the potential's cell as it was.", "The energies of the metals with a U, and of O₂, F₂ and Cl₂, each have a shift that is fitted to measured formation enthalpies.", "In our tests on fluorides of Cr and Co, the method favoured the metal's higher valence by about 0.2 eV per metal atom, which bears on the energy above the hull.", "The formation energy is relative to bcc K, bcc Na, V's fitted energy and F₂'s fitted energy.", "Our list of phases has no other structure of this formula, so none was compared.", "In our tests on five chlorides and bromides, the gap in r²SCAN with a U was up to 1.5 eV too narrow. We have tested no fluoride, whose gap may be several eV too narrow.", "r²SCAN+U can choose the wrong magnetic order, or give one to a crystal that really has none.", "With a U, an order of the d orbitals can distort a crystal far more than it really does."], "caution": "Some of these results are doubtful; see the notes after them.", "structure": {"cell": {"a": 5.854, "c": 14.425}, "sites": [["K", "6c", 0, 0, 0.2488], ["Na", "3a", 0, 0, 0], ["V", "3b", 0, 0, 0.5], ["F", "18h", 0.1559, 0.8441, 0.5778]], "relaxed_in": "r²SCAN+U (U = 1 eV on V)", "before_relaxation": {"source": "a calculated one from the Materials Project", "space_group": "Fm-3m", "cell": {"a": 8.476}, "sites": [["K", "8c", 0.25, 0.25, 0.25], ["Na", "4a", 0, 0, 0], ["V", "4b", 0.5, 0.5, 0.5], ["F", "24e", 0.2669, 0, 0]]}}, "values": {"formation_energy_eV_per_atom": -3.193, "energy_above_hull_meV_per_atom": 0, "band_gap_eV": 1.77, "gap_is_direct": false, "least_direct_gap_eV": 1.86, "density_g_per_cm3": 3.1, "volume_Å3_per_atom": 14.27, "magnetic_order": "ferromagnetic", "kind_of_order_is_decided_in_this_method": false, "net_moment_μB_per_formula_unit": 2.0, "dimensions_of_bonding": 3, "is_polar": false, "nearest_neighbours_Å": {"V–F": 1.94, "Na–F": 2.21, "K–F": 2.93}, "neighbours": {"K": "12 F (9 at 2.93 and 3 at 2.96 Å) [KF₁₂ cuboctahedron]", "Na": "6 F at 2.21 Å [NaF₆ octahedron]", "V": "6 F at 1.94 Å [VF₆ octahedron]", "F": "1 V at 1.94 Å, 1 Na at 2.21 Å and 4 K (3 at 2.93 and 1 at 2.96 Å)"}, "shortest_distances_of_other_pairs_Å": {"K–V": 3.58, "K–Na": 3.59}, "lowest_mixture_of_other_formulas": [{"formula": "K3VF6", "space_group": "P2_1/c", "share_of_atoms": 0.667, "formation_energy_eV_per_atom": -3.169, "structure_is_by_analogy": true}, {"formula": "Na3VF6", "space_group": "P2_1/c", "share_of_atoms": 0.333, "formation_energy_eV_per_atom": -3.127, "structure_is_from": "the Materials Project"}], "energy_above_that_mixture_meV_per_atom": -38}, "notes_on_the_results": {"notes": ["A learned potential took the relaxation's first steps, and DFT finished it. Its relaxation looked for no distortion of lower symmetry, except any that an order of spins or orbitals brings. A separate calculation of its harmonic phonons, in the same method, gave an imaginary mode. That may mean that the crystal would distort at 0 K, but in a metal or a magnet it can also be only an error of that calculation. These values are for the structure as given.", "The lowest orders that were compared lie within 1 meV per magnetic atom of each other, so in this method the crystal would order only below about 10 K, if at all, unless other pairs of spins couple more strongly.", "The crystal's structure is within 0.1 Å of space group Fm-3m.", "The crystal's relaxation began in space group Fm-3m with 10 atoms in the primitive cell, and didn't keep that symmetry.", "Through its 6 F, Na shares corners with 6 V. Through its 6 F, V shares corners with 6 Na. That count leaves out K.", "The magnetic order is undecided, since the lowest states are too close to rank with confidence.", "The gap depends on the order: in r²SCAN+U and on the same k-points, another state, with opposed spins and no net moment, has a gap that is 0.08 eV wider.", "Occupations of the d shells' natural orbitals, out of 1 for each spin, with U = 1 eV on V: V, majority 0.99 × 2, 0.20 × 2, 0.12 and minority 0.18 × 2, 0.09, 0.08 × 2.", "The electrons with a U may settle in several states, and this is the lowest that a search found in this cell. The orbitals with a U have less symmetry than the starting structure, and the atoms were free to follow.", "The band gap is indirect, from the zone-boundary point k = (0, 0.5, 1) to Γ. Both edges of the gap belong to the majority spin. The least direct gap within one spin lies at the zone-boundary point k = (0, 0.5, 1). Here k is in the reciprocal axes of the conventional cell."]}, "run_times": {"relaxation_and_ground_state": ["r²SCAN+U single point, 3 runs (10 atoms, 4×4×4 k-mesh): from 2 s (light settings) to 7 s (spin-polarised) on 4 vCPUs (AMD EPYC), summing to 14 s.", "r²SCAN+U search for the lowest filling of the orbitals, 3 runs (10 atoms, 16 k-points, spin-polarised, light settings): 5 to 46 s each on 4 vCPUs (AMD EPYC), summing to 88 s.", "r²SCAN+U single point, 12 runs (spin-polarised): from 5 s (10 atoms, 4×4×4 k-mesh, light settings) to 13 s (10 atoms, 4×4×4 k-mesh) on 4 vCPUs, summing to 1.8 min.", "r²SCAN+U relaxation, 3 runs (10 atoms, 4×4×4 k-mesh, spin-polarised): from 14 s to 22 s (both of those: 6 steps) on 4 vCPUs, summing to 51 s.", "r²SCAN+U relaxation, 3 runs (spin-polarised, 2 steps): from 8 s (10 atoms, 400 k-points) to 23 s (20 atoms, 200 k-points) on 16 vCPUs (AMD EPYC), summing to 42 s.", "r²SCAN+U single point with band energies, 2 runs (10 atoms, 400 k-points, spin-polarised): 8 s (bands at 60 k-points) and 10 s (bands at 30 k-points) on 16 vCPUs (AMD EPYC).", "Together these used 34 vCPU-minutes."]}}